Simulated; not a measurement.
{"formula": "MnPO4", "space_group": "C2/c", "property": "magnetic ground state among collinear orders", "method": {"name": "r²SCAN+U (U = 1.7 eV on Mn)", "program": "dft", "known_error": "On oxides and halides with a U in our tests, it told rightly whether a magnet has a net moment or is an antiferromagnet in 158 of 184, missed measured ordered moments by 0.3 μB on average, and gave an order to 10 of 11 that really have none. Its competing phases and elements may have used any of our builds. Put on one zero, their energies agreed within 0.13 meV per atom in nine of ten, but about one magnetic run in fifty ended in another state."}, "notes": ["The moments are spins alone, and a site's is that within a sphere whose radius is about 0.4 of its atom's shortest bond.", "A label such as O1 counts that element's sites, in the structure's order.", "In our tests on oxides, the gap in r²SCAN with a U missed measured ones by 0.5 eV on average, and was about as often too wide as too narrow."], "caution": "Some of these results are doubtful; see the notes after them.", "values": {"magnetic_order": "antiferromagnetic", "kind_of_order_is_decided_in_this_method": true, "net_moment_μB_per_formula_unit": 0.0, "site_moments_μB": {"Mn": [3.24, -3.24], "O1": [0.03, -0.03], "O4": [0.04, -0.04]}, "list_of_orders": [{"order": "the ground state's order (spins opposed in all of the Mn–Mn pairs at 3.17 Å, all at 4.27 Å and all at 4.84 Å)", "energy_meV_per_magnetic_atom": -4.8}, {"order": "spins opposed in none of the Mn–Mn pairs at 3.17 Å, all at 4.27 Å and none at 4.84 Å", "energy_meV_per_magnetic_atom": -4.0}, {"order": "spins opposed in all of the Mn–Mn pairs at 3.17 Å, none at 4.27 Å and all at 4.84 Å", "energy_meV_per_magnetic_atom": -3.5}, {"order": "spins opposed in half of the Mn–Mn pairs at 3.17 Å, half at 4.27 Å and half at 4.84 Å", "energy_meV_per_magnetic_atom": -3.1}, {"order": "parallel spins", "energy_meV_per_magnetic_atom": 0}]}, "structure": {"cell": {"a": 9.364, "b": 7.573, "c": 9.999, "beta": 113.73}, "sites": [["Mn", "8f", 0.2249, 0.0601, 0.4269], ["P", "8f", 0.0772, 0.2238, 0.0769], ["O", "8f", 0.1076, 0.2374, 0.4774], ["O", "8f", 0.1107, 0.1324, 0.9564], ["O", "8f", 0.1276, 0.4174, 0.0949], ["O", "8f", 0.1429, 0.1246, 0.2184]], "relaxed_in": "r²SCAN+U (U = 1.7 eV on Mn)", "starting_structure": "a calculated one from the Alexandria database"}, "ground_state": {"method": "r²SCAN+U", "program": "dft", "energy_above_hull_meV_per_atom": 64}, "notes_on_the_results": {"notes": ["By their coarse meshes of k-points, the list's energies can be several meV off.", "The crystal lies 64 meV per atom above another structure of this formula, one built by analogy with a form of MnAsO₄, in space group P2_1/c.", "Spins are opposed in all of the Mn–Mn pairs at 3.17 Å and in all at 4.27 Å. The spins form alternating (001) layers, 1.3 to 3.2 Å apart.", "This is the lowest state found from ten collinear starts. The list's distances and energies, per Mn, are from rougher runs with fewer k-points, on the structure relaxed from parallel spins. With the full k-points, and relaxed only where that promised a gain, this state lies 4.8 meV per Mn below parallel spins. Relaxing this order promised next to no gain, so its structure is the one to which the parallel start relaxed. In rougher runs, whose k-points may differ, another magnetic order lies only 1.7 meV per Mn above the one that is given, and has a gap in r²SCAN+U that is about 0.4 eV narrower. The list leaves out further states, from −2.2 up.", "The electrons with a U may settle in several states, and this is the lowest that a search found in this cell."]}}